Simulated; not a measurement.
{"formula": "Mn3CoRu2As3", "space_group": "Amm2", "property": "relaxed structure and formation energy", "method": {"name": "r²SCAN", "program": "dft", "known_error": "On magnetic metals in our tests, it missed measured formation enthalpies by 0.08 eV per atom and volumes by 2% on average. Its competing phases and elements may have used any of our builds. Put on one zero, their energies agreed within 0.13 meV per atom in nine of ten, but about one magnetic run in fifty ended in another state."}, "notes": ["A learned potential took the relaxation's first steps, and DFT finished it. No distortion of lower symmetry was looked for, except any that an order of spins or orbitals brings, so the crystal may be unstable against one.", "The hull is built from a list of measured and predicted phases of these elements, in the same method. Most of those were relaxed by a learned potential and then loosely by DFT, which in a few left the potential's cell as it was.", "In our tests the cohesive energies of 22 transition metals missed by 0.4 eV per atom on average, and a compound carries its elements' errors in proportion.", "The states at the Fermi level are averaged over about 0.1 eV.", "A label such as Mn1 counts that element's sites, in the structure's order.", "Our list of phases has no other structure of this formula, so none was compared.", "r²SCAN puts the magnetic metals Cr, Fe and Co too low in energy beside many of their compounds, so one that has been made can seem unstable, most of all where that element is among its competing phases. In our tests, the formation energies of CoSb, Co₂P, Zr₂Co, HfCo₂, FeGe, FeSi and Cr₃Si lay about 0.1 to 0.2 eV per atom above measured ones, but those of Pt's alloys with Cr or Fe (CrPt₃, FePt, FePt₃ and Fe₃Pt) lay about as far below.", "r²SCAN can give a metal moments that are too large, or that the real one lacks, and can choose the wrong order.", "r²SCAN's large moments on Mn made several metals' volumes over 5% too large in our tests."], "structure": {"cell": {"a": 3.652, "b": 11.151, "c": 6.273}, "sites": [["Mn", "2a", 0, 0, 0], ["Mn", "4d", 0, 0.2085, 0.3958], ["Co", "2b", 0.5, 0, 0.3357], ["Ru", "4e", 0.5, 0.1275, 0.7174], ["As", "2a", 0, 0, 0.5735], ["As", "4e", 0.5, 0.1616, 0.102]], "relaxed_in": "r²SCAN", "before_relaxation": {"source": "a calculated one, made by putting other elements into a structure from the Materials Project or the Crystallography Open Database and relaxing it with the learned potential PET-OMat", "space_group": "Amm2", "cell": {"a": 3.637, "b": 11.131, "c": 6.297}, "sites": [["Mn", "2a", 0, 0, 0], ["Mn", "4d", 0, 0.2036, 0.3921], ["Co", "2b", 0.5, 0, 0.3334], ["Ru", "4e", 0.5, 0.1292, 0.7175], ["As", "2a", 0, 0, 0.578], ["As", "4e", 0.5, 0.1614, 0.0996]]}}, "values": {"formation_energy_eV_per_atom": -0.338, "energy_above_hull_meV_per_atom": 30, "cohesive_energy_eV_per_atom": 4.3, "band_gap_eV": 0.0, "states_at_fermi_level_per_eV_per_atom": 0.38, "unenhanced_sommerfeld_coefficient_mJ_per_K2_per_mol_of_atoms": 0.9, "density_g_per_cm3": 8.46, "volume_Å3_per_atom": 14.19, "magnetic_order": "ferromagnetic", "kind_of_order_is_decided_in_this_method": true, "net_moment_μB_per_formula_unit": 11.53, "dimensions_of_bonding": 3, "is_polar": true, "nearest_neighbours_Å": {"Co–As": 2.32, "Ru–As": 2.44, "Mn–As": 2.58}, "neighbours": {"Mn1": "5 As (4 at 2.64 and 1 at 2.68 Å), 2 Co at 2.79 Å and 4 Ru at 2.92 Å", "Mn2": "5 As (1 at 2.58, 2 at 2.65 and 2 at 2.67 Å), 4 Ru (2 at 2.82 and 2 at 2.87 Å) and 2 Co at 2.98 Å", "Co": "4 As (2 at 2.32 and 2 at 2.36 Å), 2 Ru at 2.79 Å and 6 Mn (2 at 2.79 and 4 at 2.98 Å) [CoAs₄ tetrahedron, angles 102 to 114°]", "Ru": "4 As (1 at 2.44, 1 at 2.46 and 2 at 2.48 Å), 1 Co at 2.79 Å, 6 Mn (2 at 2.82, 2 at 2.87 and 2 at 2.92 Å) and 1 Ru at 2.84 Å [RuAs₄ tetrahedron, angles 95 to 117°]", "As1": "2 Co at 2.36 Å, 4 Ru at 2.48 Å and 3 Mn (2 at 2.58 and 1 at 2.68 Å) [AsCo₂Ru₄Mn₃ tricapped trigonal prism]", "As2": "1 Co at 2.32 Å, 2 Ru at 2.44 and 2.46 Å and 6 Mn (2 at 2.64, 2 at 2.65 and 2 at 2.67 Å)"}, "shortest_distances_of_other_pairs_Å": {"Mn–Mn": 3.27, "Co–Co": 3.65}, "lowest_mixture_of_other_formulas": [{"formula": "MnRuAs", "space_group": "P-62m", "share_of_atoms": 0.667, "formation_energy_eV_per_atom": -0.387, "structure_is_from": "the Materials Project"}, {"formula": "MnCoAs", "space_group": "P4/nmm", "share_of_atoms": 0.333, "formation_energy_eV_per_atom": -0.332, "structure_is_by_analogy": true}], "energy_above_that_mixture_meV_per_atom": 30}, "notes_on_the_results": {"notes": ["Through its 5 As, each Mn shares edges with 6 Mn, 2 Co and 4 Ru, and corners with 10 Mn (Mn–As–Mn 116 to 141°), 2 Co and 4 Ru. Through its 4 As, Co shares edges with 6 Mn and 2 Ru, and corners with 6 Mn, 2 Co (Co–As–Co 102°) and 8 Ru. Through its 4 As, Ru shares edges with 6 Mn, 1 Co and 1 Ru, and corners with 6 Mn, 4 Co and 6 Ru (Ru–As–Ru 95 to 137°).", "The formation energy is relative to antiferromagnetic δ-Mn (lower in r²SCAN than its usual form), ferromagnetic fcc Co (lower in r²SCAN than its usual form), hcp Ru and black As (not its usual form)."]}, "run_times": {"relaxation_and_ground_state": ["The learned potential PET-OMat, first guess at the structure, which DFT may not use (9 atoms): 8 s on 4 vCPUs (Intel Xeon).", "r²SCAN single point, 14 runs (spin-polarised): from 28 s (9 atoms, 360 k-points, light settings) to 7.9 min (36 atoms, 192 k-points) on 4 vCPUs, summing to 22 min.", "r²SCAN single point, 3 runs (spin-polarised, light settings): from 21 s (9 atoms, 480 k-points) to 63 s (36 atoms, 120 k-points) on 16 vCPUs, summing to 2.2 min.", "r²SCAN relaxation, 2 runs (spin-polarised): 60 s (9 atoms, 300 k-points, 7 steps) and 2.4 min (18 atoms, 150 k-points, 5 steps) on 4 vCPUs.", "r²SCAN relaxation (36 atoms, 80 k-points, spin-polarised, 7 steps): 4.5 min on 16 vCPUs (Intel Xeon).", "r²SCAN single point with band energies (9 atoms, 768 k-points, bands at 288 k-points, spin-polarised): 1.7 min on 4 vCPUs (AMD EPYC 9R45).", "Together these used 3.6 vCPU-hours."]}}